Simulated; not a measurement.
{"material": "amorphous Hf₂Si₂O₅N₂", "defect": "O vacancy", "method": "These results are calculated by density functional theory, in the hybrid HSE06 unless a key names another functional. The film is modelled by 6 periodic cells, with no surface, which were chosen from 12 for a low energy, a wide gap and few dangling bonds. First the learned potential PET-MAD-S 1.6 quenched them from the melt at about 70 K/ps, with springs to keep hot anions from pairing. r²SCAN then aged each by keeping whichever of over 100 local disturbances lowered it, and r²SCAN+rVV10 relaxed it to zero stress. Plain r²SCAN then relaxed its atoms once more. Each site is a random O atom of a cell. The film only relaxes about the defect, and isn't melted or annealed with it. The search can move the defect by a bond or more, and to another place at each charge. Our plane-wave PAW DFT code relaxed each charge at fixed volume and spin, first in r²SCAN (500 eV) from distorted starts and from the neighbouring charges' structures, and then in HSE06 (450 eV) from the best of those, at Γ. Spin–orbit coupling and zero-point motion are left out. Charged cells have Kumagai and Oba's correction, and vertical levels that of Gake et al., both in our own code, with the film's dielectric constants from perturbation theory in r²SCAN, at Γ in one to three of its cells.", "known_error": "In our tests, mostly on vacancies, H and main-group guests in oxides and nitrides, a site's thermodynamic level in HSE06 moved by 0.05 eV in VASP at the same structures (root mean square), by 0.2 in a cell four times as large, and by 0.2 with 60% more starts, which moved a mean of six sites by 0.1. Most hardly moved, and a few by 1 eV or more. Those starts moved HSE06's vertical levels by 0.4 eV, and formation energies in both HSE06 and r²SCAN by 0.2, apart from two sites in Si₃N₄. Where we compared them, HSE06's gaps of such cells lay from about 1.5 eV under measured ones (SiO₂ and AlN) to about 1 over (Nb₂O₅), so whether a level near an edge is in a real film's gap isn't settled.", "check_against_measurements": "We found no measured level of an identified defect in an amorphous nitride. In HSE06, eleven vertical levels in amorphous oxides were 0.9 eV from measured absorption, photoemission and detrapping energies (root mean square), which misses our bar of 0.6, though an absorption also has the attraction that these leave out. The error in a change was 1.2 eV, against 2.1 for predicting none. HSE06's thermodynamic levels in two silicate glasses failed against redox potentials in melts: under 80% of pairs were in order, and changes were worse than predicting none. A melt compensates each charge and these cells don't, and the errors follow the defect's charge, by about 1 eV for each unit.", "definitions": "A level is the Fermi level at which two relaxed charges are equal in energy, whatever barrier lies between them. A vertical level keeps the atoms of its first charge, and has no attraction between electron and hole. Each method's edges are its own highest filled and lowest empty levels of the same cell with nothing added. They can be tail states, and they and the film's own traps can lie on the miscoordinated atoms that a fast quench leaves. U is the level at which a charge gains an electron less that at which it loses one. It is given only at sites where every carrier is on or beside the defect, so its mean needn't be the difference of the mean levels. A carrier counts as spread if under about half of it lies in a sphere of 15 atoms' volume. So small a cell can't hold a shallow, hydrogen-like state. A state with no unpaired electron is spin-restricted. Each method has its own state of each charge, which is the lowest that it found, except that one with a spread carrier has to be 0.7 eV lower to count, and one with a carrier trapped elsewhere 0.5 eV. Charges that weren't tried can be lower, as the film itself can trap further carriers. A bond is any contact within 0.45 Å of the covalent radii's sum that no third atom bridges at over 80°. Formation energies have the Fermi level at the method's own valence edge, and exchange atoms with O₂ molecules. They leave out what the glass itself gained, where undoing the defect shows a gain. That as first relaxed is of the vacancy where it was made, with no search. An atom's spin or share is that in its Voronoi cell.", "charges_tried": ["+2", "+1", "0", "−1", "−2"], "site": "5 of 6", "place_angstrom": [2.13, 4.4, -0.09], "bonds_of_the_O_that_was_there_in_r2scan": "Si at 1.64, Si at 1.67, Hf at 2.39 Å", "the_host_cells_atoms_by_number_of_bonds_in_r2scan": {"Hf": {"4": 2, "5": 2, "6": 10, "7": 6}, "N": {"3": 11, "4": 8, "5": 1}, "O": {"2": 23, "3": 24, "4": 3}, "Si": {"4": 20}}, "structure_before_relaxing_made_from_the_r2scan_host": {"lattice_angstrom": [[10.618, -0.481, -0.106], [-0.513, 11.614, -0.284], [-0.089, -0.256, 11.61]], "positions_angstrom": {"Hf1": [6.09, 10.87, 4.7], "Hf2": [5.88, 0.7, 11.68], "Hf3": [9.76, 3.67, 6.21], "Hf4": [1.76, 4.45, 9.17], "Hf5": [2.47, 8.96, 8.69], "Hf6": [9.91, 1.91, 2.24], "Hf7": [1.46, 0.13, 4.27], "Hf8": [2.86, 9.08, 4.97], "Hf9": [1.27, 7.53, 0.09], "Hf10": [4.61, 1.4, 3.72], "Hf11": [6.99, 8.47, 8.68], "Hf12": [1.08, 6.0, 3.4], "Hf13": [9.9, 6.25, 8.95], "Hf14": [1.81, 0.58, 9.73], "Hf15": [5.32, -0.4, 8.41], "Hf16": [8.43, -0.03, 9.3], "Hf17": [5.89, 6.72, 4.88], "Hf18": [1.42, 6.44, 6.51], "Hf19": [10.07, 9.62, 10.82], "Hf20": [10.38, 9.17, 7.0], "N21": [6.14, 7.63, 6.65], "N22": [10.36, 0.13, 10.39], "N23": [6.43, 0.44, 9.86], "N24": [4.68, 5.22, 5.79], "N25": [2.71, 1.22, 2.49], "N26": [1.7, 9.86, 3.48], "N27": [3.56, 3.17, 3.98], "N28": [1.33, 4.07, 2.5], "N29": [8.08, 9.82, 10.1], "N30": [0.23, 5.09, 7.69], "N31": [3.77, 3.9, 9.77], "N32": [4.62, 10.05, 6.0], "N33": [8.84, 2.13, 9.4], "N34": [4.44, 7.88, 3.98], "N35": [3.41, 7.6, 6.94], "N36": [6.13, 10.68, 0.53], "N37": [3.26, 1.52, 11.28], "N38": [-0.24, 3.24, 0.46], "N39": [10.15, 5.33, 4.83], "N40": [0.63, 1.97, 3.83], "O41": [10.26, 7.29, 3.1], "O42": [2.8, 5.41, 7.72], "O43": [8.35, 2.83, 2.98], "O44": [2.47, 7.1, 2.05], "O45": [5.02, 6.34, 1.87], "O46": [7.47, 2.22, 0.49], "O47": [5.77, 5.27, 11.04], "O48": [8.82, 7.84, 8.15], "O49": [6.4, 3.51, 9.19], "O50": [4.63, 1.17, 7.47], "O51": [4.69, 9.06, 8.51], "O52": [9.15, 0.14, 1.98], "O53": [9.87, 9.94, 2.9], "O54": [4.3, 8.8, 1.39], "O55": [5.83, 2.0, 2.27], "O56": [2.04, 4.97, 5.07], "O57": [7.78, 6.66, 4.2], "O58": [4.47, 3.91, 0.88], "O59": [8.12, 3.71, 7.21], "O60": [2.02, 1.0, 7.81], "O61": [5.23, 5.86, 8.55], "O62": [1.74, 7.43, 4.76], "O63": [2.45, 8.1, 10.43], "O64": [8.56, 4.93, 9.47], "O65": [5.99, 1.1, 5.02], "O66": [6.79, 4.5, 1.77], "O67": [7.2, 9.95, 3.24], "O68": [10.13, 1.73, 6.39], "O69": [0.36, 5.96, 1.21], "O70": [8.37, 9.26, 0.91], "O71": [1.72, 9.71, 6.63], "O72": [3.01, 10.9, 9.09], "O73": [3.08, 0.7, 5.34], "O74": [7.27, -1.31, 8.09], "O75": [9.26, 10.97, 7.5], "O76": [0.87, 5.91, 10.16], "O77": [10.39, 10.8, 5.43], "O78": [0.55, 10.12, 9.12], "O79": [3.05, 3.07, 6.58], "O80": [-0.44, 8.03, 10.62], "O81": [4.67, 10.92, 3.02], "O82": [0.99, 2.65, 9.65], "O83": [9.69, 7.99, 5.55], "O84": [0.76, 7.8, 7.92], "O85": [1.76, -0.21, 0.22], "O86": [0.51, 9.14, 1.12], "O87": [6.41, 8.04, 10.59], "O88": [8.33, -0.1, 5.69], "O89": [3.76, 11.34, 0.65], "Si90": [7.13, 2.93, 1.91], "Si91": [9.35, 6.81, 4.5], "Si92": [3.2, 1.47, 6.83], "Si93": [5.55, 5.13, 0.95], "Si94": [10.17, 1.83, 10.39], "Si95": [4.04, 7.54, 2.38], "Si96": [8.38, 10.25, 2.23], "Si97": [0.35, 9.21, 2.73], "Si98": [4.81, 8.63, 6.88], "Si99": [9.75, 0.18, 6.35], "Si100": [8.0, 3.52, 8.86], "Si101": [7.07, 9.29, 11.37], "Si102": [0.84, 4.42, 0.93], "Si103": [4.27, 6.06, 7.24], "Si104": [4.78, 10.32, 1.49], "Si105": [3.4, 3.22, 11.27], "Si106": [2.08, 2.71, 3.21], "Si107": [3.43, 4.12, 5.36], "Si108": [5.3, 4.61, 9.61], "Si109": [2.92, 0.67, 0.92]}}, "gap_in_hse06_ev": 4.62, "gap_in_r2scan_ev": 3.65, "levels": [{"charges": "+2/+1", "above_valence_edge_in_hse06_ev": 3.0, "below_conduction_edge_in_hse06_ev": 1.62, "above_valence_edge_in_r2scan_ev": 2.33}, {"charges": "+1/0", "above_valence_edge_in_hse06_ev": 1.71, "below_conduction_edge_in_hse06_ev": 2.91, "above_valence_edge_in_r2scan_ev": 1.08}, {"charges": "0/−1", "above_valence_edge_in_hse06_ev": 4.5, "below_conduction_edge_in_hse06_ev": 0.12, "above_valence_edge_in_r2scan_ev": 3.77}, {"charges": "−1/−2", "above_valence_edge_in_hse06_ev": 3.21, "below_conduction_edge_in_hse06_ev": 1.41, "above_valence_edge_in_r2scan_ev": 2.63}, {"charges": "+2/0", "above_valence_edge_in_hse06_ev": 2.35, "below_conduction_edge_in_hse06_ev": 2.27, "above_valence_edge_in_r2scan_ev": 1.7}, {"charges": "0/−2", "above_valence_edge_in_hse06_ev": 3.86, "below_conduction_edge_in_hse06_ev": 0.76, "above_valence_edge_in_r2scan_ev": 3.2}], "vertical_levels": [{"from_charge": "+2", "to_charge": "+1", "above_valence_edge_in_hse06_ev": 4.18, "below_conduction_edge_in_hse06_ev": 0.44}, {"from_charge": "+1", "to_charge": "+2", "above_valence_edge_in_hse06_ev": 1.35, "below_conduction_edge_in_hse06_ev": 3.27}, {"from_charge": "+1", "to_charge": "0", "above_valence_edge_in_hse06_ev": 4.27, "below_conduction_edge_in_hse06_ev": 0.35}, {"from_charge": "−1", "to_charge": "0", "above_valence_edge_in_hse06_ev": 3.13, "below_conduction_edge_in_hse06_ev": 1.49}, {"from_charge": "−2", "to_charge": "−1", "above_valence_edge_in_hse06_ev": 1.59, "below_conduction_edge_in_hse06_ev": 3.03}], "u_by_charge_in_hse06_ev": {"+1": -1.29, "0": 2.8, "−1": -1.3}, "neutral_formation_energy_as_first_relaxed_in_hse06_ev": 4.93, "neutral_formation_energy_as_first_relaxed_in_r2scan_ev": 5.13, "states_in_hse06": [{"charge": "+2", "unpaired_electrons": 0, "lowest_of_the_charges_tried_at_fermi_levels": "below 2.35 eV", "formation_energy_in_hse06_ev": 0.22, "formation_energy_in_r2scan_ev": 1.72, "correction_included_in_hse06_ev": 0.18, "O_atoms_that_moved_over_1.2_angstrom_and_may_have_moved_the_defect": 1, "unpaired_electrons_tried_in_either_method": [0], "starts": {"HSE06": 1, "r²SCAN": 14}, "largest_force_ev_per_angstrom": 0.033, "relaxed_positions_of_atoms_that_moved_over_0.15_angstrom": {"Hf2": [6.11, 0.65, 11.8], "Hf4": [2.09, 3.62, 8.28], "Hf9": [1.35, 7.53, 0.24], "Hf11": [6.87, 8.33, 8.79], "N21": [5.94, 7.45, 6.69], "N24": [4.73, 5.26, 5.63], "N29": [8.11, 9.65, 10.13], "N30": [0.4, 4.96, 7.73], "N31": [3.74, 3.73, 9.61], "N33": [8.84, 1.98, 9.42], "N37": [2.96, 1.6, 11.28], "O42": [2.96, 5.35, 7.57], "O43": [8.34, 2.99, 3.02], "O46": [7.67, 2.22, 0.61], "O47": [5.61, 5.27, 10.96], "O48": [8.57, 7.49, 8.21], "O50": [4.78, 1.09, 7.41], "O54": [4.12, 8.86, 1.33], "O58": [4.34, 3.92, 0.76], "O59": [8.2, 3.76, 7.35], "O60": [2.22, 1.4, 7.89], "O63": [2.36, 7.79, 10.3], "O64": [8.78, 4.73, 9.67], "O74": [7.27, -1.45, 8.16], "O76": [1.98, 4.38, 11.42], "O79": [3.21, 3.08, 6.51], "O80": [-0.31, 7.75, 10.59], "O85": [1.89, -0.35, 0.14], "O87": [6.34, 7.99, 10.71], "O88": [8.28, 0.03, 5.82], "O89": [3.86, 11.5, 0.65], "Si92": [3.39, 1.43, 6.75], "Si93": [5.42, 5.13, 0.87], "Si100": [8.07, 3.43, 8.98], "Si103": [4.43, 6.12, 7.13], "Si105": [3.22, 3.29, 11.16], "Si107": [3.49, 4.17, 5.22]}}, {"charge": "+1", "unpaired_electrons": 1, "carriers": "on or beside the defect", "formation_energy_in_hse06_ev": 3.22, "formation_energy_in_r2scan_ev": 4.06, "correction_included_in_hse06_ev": 0.01, "O_atoms_that_moved_over_1.2_angstrom_and_may_have_moved_the_defect": 1, "atoms_with_most_spin": [{"atom": "Hf13", "spin": 0.33, "from_where_the_vacancy_was_made_angstrom": 4.5, "bonds": "O at 1.94, O at 2.02, O at 2.09, O at 2.13, N at 2.42 Å"}, {"atom": "Hf9", "spin": 0.33, "from_where_the_vacancy_was_made_angstrom": 3.2, "bonds": "O at 1.97, O at 2.06, O at 2.07, O at 2.11, O at 2.32 Å"}], "unpaired_electrons_tried_in_either_method": [1], "starts": {"HSE06": 1, "r²SCAN": 27}, "largest_force_ev_per_angstrom": 0.031, "relaxed_positions_of_atoms_that_moved_over_0.15_angstrom": {"Hf2": [6.06, 0.67, 11.77], "Hf4": [2.07, 3.66, 8.29], "N21": [5.99, 7.49, 6.69], "N24": [4.74, 5.26, 5.64], "N30": [0.39, 4.95, 7.7], "N31": [3.71, 3.77, 9.63], "N37": [2.98, 1.62, 11.3], "O42": [2.95, 5.37, 7.57], "O46": [7.62, 2.22, 0.57], "O47": [5.63, 5.29, 10.97], "O50": [4.76, 1.12, 7.41], "O54": [4.16, 8.85, 1.34], "O60": [2.2, 1.44, 7.91], "O63": [2.37, 7.91, 10.31], "O64": [8.69, 4.83, 9.57], "O76": [1.99, 4.4, 11.51], "O79": [3.2, 3.11, 6.52], "O88": [8.28, 0.02, 5.8], "O89": [3.83, 11.49, 0.65], "Si92": [3.37, 1.46, 6.76], "Si103": [4.42, 6.13, 7.13], "Si105": [3.22, 3.32, 11.19], "Si107": [3.49, 4.19, 5.22]}}, {"charge": "0", "unpaired_electrons": 0, "carriers": "on or beside the defect", "lowest_of_the_charges_tried_at_fermi_levels": "above 2.35 eV and below 3.86 eV", "formation_energy_in_hse06_ev": 4.93, "formation_energy_in_r2scan_ev": 5.13, "shortest_new_or_shortened_unbridged_contacts_between_the_films_cations": ["Si102–Si105 at 2.44 Å"], "unpaired_electrons_tried_in_either_method": [0, 2], "starts": {"HSE06": 1, "r²SCAN": 46}, "largest_force_ev_per_angstrom": 0.02, "relaxed_positions_of_atoms_that_moved_over_0.15_angstrom": {"Hf4": [1.7, 4.41, 9.0], "N31": [3.58, 4.02, 9.93], "O45": [5.1, 6.39, 2.0], "O58": [4.25, 4.07, 0.99], "O69": [0.59, 5.86, 1.13], "Si102": [1.11, 4.29, 0.83], "Si105": [3.12, 3.31, 11.43], "Si108": [5.17, 4.64, 9.7]}}, {"charge": "−1", "unpaired_electrons": 1, "carriers": "on or beside the defect", "formation_energy_in_hse06_ev": 9.43, "formation_energy_in_r2scan_ev": 8.91, "correction_included_in_hse06_ev": 0.2, "shortest_new_or_shortened_unbridged_contacts_between_the_films_cations": ["Si102–Si105 at 2.46 Å"], "atoms_with_most_spin": [{"atom": "Si102", "spin": 0.23, "from_where_the_vacancy_was_made_angstrom": 1.3, "bonds": "N at 1.74, N at 1.74, O at 1.77, Si at 2.46 Å"}, {"atom": "Hf9", "spin": 0.21, "from_where_the_vacancy_was_made_angstrom": 3.1, "bonds": "O at 2.00, O at 2.11, O at 2.12, O at 2.13, O at 2.15, O at 2.34 Å"}, {"atom": "Si105", "spin": 0.16, "from_where_the_vacancy_was_made_angstrom": 1.4, "bonds": "O at 1.65, N at 1.73, N at 1.77, Si at 2.46 Å"}], "other_minima": [{"uncorrected_energy_over_this_in_hse06_ev": -0.34, "unpaired_electrons": 1, "carriers": "some trapped elsewhere in the film"}], "unpaired_electrons_tried_in_either_method": [1], "starts": {"HSE06": 2, "r²SCAN": 21}, "largest_force_ev_per_angstrom": 0.034, "relaxed_positions_of_atoms_that_moved_over_0.15_angstrom": {"Hf6": [10.03, 2.06, 2.18], "Hf9": [1.31, 7.37, 0.1], "N31": [3.59, 3.98, 9.91], "N38": [-0.11, 3.35, 0.4], "O52": [9.25, 0.27, 1.95], "O58": [4.3, 3.97, 0.96], "O76": [0.8, 5.75, 10.15], "Si96": [8.45, 10.39, 2.19], "Si102": [1.17, 4.46, 0.78], "Si105": [3.12, 3.25, 11.41], "Si108": [5.17, 4.61, 9.7]}}, {"charge": "−2", "unpaired_electrons": 0, "carriers": "on or beside the defect", "lowest_of_the_charges_tried_at_fermi_levels": "above 3.86 eV", "formation_energy_in_hse06_ev": 12.64, "formation_energy_in_r2scan_ev": 11.54, "correction_included_in_hse06_ev": 0.61, "shortest_new_or_shortened_unbridged_contacts_between_the_films_cations": ["Hf2–Si105 at 2.81 Å", "Hf4–Si102 at 3.01 Å"], "unpaired_electrons_tried_in_either_method": [0], "starts": {"HSE06": 1, "r²SCAN": 21}, "largest_force_ev_per_angstrom": 0.023, "relaxed_positions_of_atoms_that_moved_over_0.15_angstrom": {"Hf2": [6.15, 0.84, 11.7], "Hf4": [1.86, 4.4, 9.42], "Hf6": [9.98, 2.09, 2.19], "N31": [3.81, 3.77, 9.88], "N37": [2.75, 1.59, 11.31], "O43": [8.45, 3.06, 3.02], "O45": [4.97, 6.45, 1.78], "O46": [7.67, 2.4, 0.59], "O52": [9.15, 0.29, 2.05], "O54": [4.17, 8.91, 1.39], "O55": [5.99, 2.03, 2.34], "O58": [4.2, 4.02, 0.93], "O66": [6.63, 4.57, 1.87], "O70": [8.45, 9.38, 0.88], "O85": [1.75, -0.36, 0.3], "O89": [3.85, 11.52, 0.57], "Si90": [7.2, 3.07, 2.0], "Si93": [5.38, 5.12, 0.98], "Si102": [1.09, 4.47, 0.68], "Si105": [4.08, 2.67, 11.23]}}]}